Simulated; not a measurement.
{"formula": "MgAuZn2", "space_group": "Pmmn", "property": "relaxed structure and formation energy", "method": {"name": "r²SCAN", "program": "our DFT code", "known_error": "On alloys and other crystals with few anions or none in our tests, it missed measured formation enthalpies by 0.05 eV per atom and volumes by 1.5% on average. Its competing phases and elements may have used any of our builds. Put on one zero, their energies agreed within 0.13 meV per atom in nine of ten, but about one magnetic run in fifty ended in another state."}, "notes": ["DFT took every step of the relaxation. No distortion of lower symmetry was looked for, except any that an order of spins or orbitals brings, so the crystal may be unstable against one.", "The values with spin–orbit coupling rest on a further run, with no atom moved. All the others leave it out. In our tests on six compounds, our DFT code and VASP differed by 0.01 eV per atom on average in the coupling's effect on the formation energy.", "The hull is built from a list of measured and predicted phases of these elements, in the same method. Most of those were relaxed by a learned potential and then loosely by DFT, which in a few left the potential's cell as it was.", "In our tests the cohesive energies of 22 transition metals missed by 0.4 eV per atom on average, and a compound carries its elements' errors in proportion.", "The states at the Fermi level are averaged over about 0.1 eV.", "The formation energy is relative to hcp Mg, fcc Au and hcp Zn.", "Our list of phases has no other structure of this formula, so none was compared."], "caution": "Some of these results are doubtful; see the notes after them.", "structure": {"origin_choice": 2, "cell": {"a": 4.556, "b": 5.691, "c": 4.866}, "sites": [["Mg", "2a", 0.25, 0.25, 0.1449], ["Au", "2b", 0.25, 0.75, 0.1759], ["Zn", "4e", 0.25, 0.5062, 0.6579]], "relaxed_in": "r²SCAN", "before_relaxation": {"source": "a calculated one from the Alexandria database", "space_group": "Pmmn", "origin_choice": 2, "cell": {"a": 4.585, "b": 5.848, "c": 4.897}, "sites": [["Mg", "2a", 0.25, 0.25, 0.1479], ["Au", "2b", 0.25, 0.75, 0.1743], ["Zn", "4e", 0.25, 0.5041, 0.6592]]}}, "values": {"formation_energy_eV_per_atom": -0.291, "energy_above_hull_meV_per_atom": 25, "cohesive_energy_eV_per_atom": 2.31, "band_gap_eV": 0.0, "states_at_fermi_level_per_eV_per_atom": 0.2, "unenhanced_sommerfeld_coefficient_mJ_per_K2_per_mol_of_atoms": 0.47, "density_g_per_cm3": 9.27, "volume_Å3_per_atom": 15.77, "magnetic_order": "none", "formation_energy_with_spin_orbit_eV_per_atom": -0.305, "band_gap_with_spin_orbit_eV": 0.0, "states_at_fermi_level_with_spin_orbit_per_eV_per_atom": 0.2, "dimensions_of_bonding": 3, "is_polar": false, "nearest_neighbours_Å": {"Au–Zn": 2.73, "Mg–Au": 2.76}, "neighbours": {"Mg": "4 Au (2 at 2.76 and 2 at 2.85 Å) and 8 Zn (2 at 2.78, 4 at 2.83 and 2 at 2.89 Å) [anticuboctahedron]", "Au": "8 Zn (2 at 2.73, 4 at 2.82 and 2 at 2.88 Å) and 4 Mg (2 at 2.76 and 2 at 2.85 Å) [anticuboctahedron]", "Zn": "4 Au (1 at 2.73, 2 at 2.82 and 1 at 2.88 Å), 4 Zn (2 at 2.75, 1 at 2.77 and 1 at 2.92 Å) and 4 Mg (1 at 2.78, 2 at 2.83 and 1 at 2.89 Å) [anticuboctahedron]"}, "shortest_distances_of_other_pairs_Å": {"Mg–Mg": 3.91}, "lowest_mixture_of_other_formulas": [{"formula": "MgAuZn", "space_group": "Cmcm", "share_of_atoms": 0.75, "formation_energy_eV_per_atom": -0.421, "structure_is_from": "Alexandria"}, {"formula": "Zn", "share_of_atoms": 0.25}], "energy_above_that_mixture_meV_per_atom": 25}, "notes_on_the_results": {"notes": ["Started from a learned potential's guess instead, DFT relaxes the crystal into another form, which isn't clearly lower.", "No lower state came from starting with parallel spins."]}, "run_times": {"relaxation_and_ground_state": ["The learned potential PET-MAD, first guess at the structure, which DFT may not use (8 atoms): 17 s on 4 vCPUs (AMD EPYC).", "Our DFT code, r²SCAN single point, 10 runs (8 atoms): from 9 s (72 k-points, spin-polarised) to 21 s (672 k-points) on 4 vCPUs (AMD EPYC), summing to 2.3 min.", "Our DFT code, r²SCAN relaxation, 4 runs (8 atoms): from 8 s (300 k-points, 6 steps) to 16 s (672 k-points, 5 steps) on 16 vCPUs (AMD EPYC), summing to 47 s.", "Our DFT code, r²SCAN relaxation (8 atoms, 120 k-points, 5 steps): 12 s on 4 vCPUs (AMD EPYC).", "Our DFT code, r²SCAN single point with band energies (8 atoms, 360 k-points, bands at 280 k-points): 8 s on 16 vCPUs (AMD EPYC).", "Our DFT code, r²SCAN single point with density of states (8 atoms, 180 k-points, 1,440-point k-mesh for the density of states): 8 s on 16 vCPUs (AMD EPYC).", "Our DFT code, r²SCAN+SOC single point with density of states (8 atoms, 180 k-points, 1,440-point k-mesh for the density of states): 20 s on 16 vCPUs (AMD EPYC).", "Together these used 33 vCPU-minutes."]}}